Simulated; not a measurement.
{"material": "amorphous Al₅₅Hf₄₅ oxynitride with 46% N", "nominal_atomic_percent": {"Al": 22.89, "Hf": 18.73, "N": 26.85, "O": 31.52}, "how_its_cells_were_made": "The learned potential PET-MAD-S 1.6 cooled 6 melts of about 101 atoms (starting temperature 3600 to 4500 K) at 80 to 98 K/ps, with its pressure corrected to DFT's, to 45% of their starting temperature, and then to 300 K in a few ps. VASP, in r²SCAN+rVV10 without spin, then relaxed each glass's atoms and volume at 0 K. Springs kept the hot anions from pairing. So fast a quench leaves more disorder than a real glass has, and the composition may really crystallise or unmix.", "cell": "Number 5 of 6. One cell's values scatter about the glass's.", "atoms_in_the_cell": {"Al": 23, "Hf": 19, "N": 27, "O": 32}, "structure": {"method": "A learned potential's quench, last relaxed in r²SCAN+rVV10 by our DFT code.", "cubic_cell_side_angstrom": 10.519, "positions_angstrom": {"Al": [[1.71, 9.03, 1.81], [1.67, 7.61, 4.83], [10.18, 2.85, 1.65], [0.59, 0.44, 0.09], [4.18, 7.71, 0.62], [10.35, 9.79, 3.72], [1.85, 3.64, 7.32], [2.63, 8.76, 7.47], [8.36, 9.45, 9.55], [7.04, 3.72, 4.39], [8.21, 7.5, 7.9], [2.6, 1.13, 8.59], [6.71, 5.88, 2.58], [8.52, 0.37, 1.43], [3.98, 6.72, 3.02], [9.42, 5.42, 9.78], [9.7, 7.19, 1.73], [2.0, 1.82, 2.3], [0.59, 8.04, 9.4], [1.84, 1.61, 5.33], [6.32, 6.42, 10.07], [1.75, 3.64, 10.15], [1.51, 6.13, 1.02]], "Hf": [[1.12, 4.44, 3.7], [4.75, 1.82, 5.65], [9.76, 2.42, 8.93], [5.09, 2.83, 9.2], [7.44, 3.52, 0.55], [10.03, 5.02, 6.59], [9.62, 2.2, 5.1], [7.34, 1.4, 7.3], [10.47, 9.91, 6.73], [6.65, 8.62, 1.91], [3.73, 9.79, 3.82], [5.4, 9.32, 9.0], [3.66, 5.74, 8.58], [6.74, 4.74, 7.34], [8.78, 7.0, 4.74], [4.73, 0.7, 1.04], [4.19, 5.22, 5.28], [5.43, 7.97, 5.81], [6.86, 0.37, 3.99]], "N": [[4.41, 8.92, 7.27], [5.27, 6.09, 6.82], [8.2, 4.81, 5.52], [8.13, 7.08, 2.79], [9.44, 1.32, 7.19], [5.57, 6.76, 1.42], [4.22, 0.85, 9.46], [0.35, 0.61, 4.95], [5.08, 9.28, 0.62], [1.49, 3.45, 1.52], [7.05, 7.96, 9.24], [5.25, 3.64, 4.91], [5.83, 9.01, 3.82], [1.25, 1.82, 9.65], [7.58, 2.05, 5.01], [5.74, 2.72, 7.28], [7.67, 2.77, 9.04], [9.64, 8.71, 8.33], [0.26, 6.27, 5.08], [5.59, 4.89, 9.24], [3.57, 7.63, 4.67], [2.93, 0.18, 2.02], [0.42, 4.14, 8.44], [8.61, 5.71, 8.1], [2.75, 7.46, 1.68], [0.69, 3.46, 5.75], [10.47, 6.76, 0.04]], "O": [[9.61, 3.84, 0.19], [10.46, 8.72, 2.23], [5.0, 1.09, 3.63], [2.31, 2.53, 3.9], [2.09, 7.48, 8.58], [2.71, 2.09, 6.9], [5.56, 6.16, 3.94], [7.1, 4.18, 2.65], [7.53, 7.7, 6.22], [8.51, 2.13, 1.5], [1.23, 9.33, 0.04], [6.7, 0.3, 1.85], [1.67, 9.09, 3.71], [0.39, 5.92, 2.41], [2.47, 5.35, 10.3], [0.38, 1.05, 1.78], [7.79, 5.55, 0.27], [8.76, 10.52, 3.2], [2.96, 5.31, 3.56], [3.16, 3.54, 8.87], [4.54, 7.31, 9.5], [5.63, 2.56, 0.65], [8.3, 9.17, 0.81], [9.97, 3.27, 3.36], [9.37, 0.48, 10.17], [9.6, 8.84, 5.09], [1.4, 8.53, 6.26], [3.2, 0.38, 5.3], [7.09, 10.46, 8.7], [2.77, 5.06, 6.79], [1.72, 10.27, 7.9], [6.09, 0.24, 6.02]]}}, "density": {"method": "The volume that VASP's r²SCAN+rVV10 gave after the learned potential's quench.", "known_error": "It was 4% from the measured density (root mean square) in 45 oxide glasses and dense films.", "g_per_cm3": 6.99}, "thermal_conductivity": {"method": "Calculated by the harmonic theory of Allen and Feldman, in r²SCAN+rVV10 without spin, by our plane-wave PAW DFT code. That relaxed the cell's atoms again at its volume, to 0.003 eV/Å, and found its force constants by perturbation theory, at 500 eV and Γ. They were interpolated to 4×4×4 wavevectors, with the long-ranged forces of the Born charges. A mode's diffusivity sums its couplings to the others by the heat flux, and we gave that sum's delta function a Gaussian's standard deviation of 1.4 meV, which is four spacings of the lower half of the modes. The modes have Bose–Einstein statistics, and the structure is frozen at every temperature. Anharmonicity, the long free paths of sound waves, any electrons' heat and a film's interfaces are left out.", "known_error": "It usually reads low, and it failed its check on films. For about 55 bulk oxide glasses at room temperature, it gave a median 0.8 of the measured value, and 0.65 to 1.1 for eight in ten. About a quarter of those were measured as diffusivities, which we multiplied by our own heat capacities. For 19 oxide and nitride films the median was 0.8 too, but that range was 0.5 to 1.6, and it predicted the changes between one laboratory's films no better than assuming none. In–Zn and In–Ga–Zn oxides read 0.45 to 0.75, and no oxide of Hf or Zr could be checked. Other temperatures are nearly unchecked, and the cold values can be much lower still, as Si₃N₄'s was at 100 K.", "at_300_k_w_per_m_k": 0.875, "along_x_y_and_z_at_300_k_w_per_m_k": [0.873, 0.862, 0.889], "by_temperature_w_per_m_k": {"100 K": 0.345, "150 K": 0.524, "200 K": 0.674, "250 K": 0.789, "300 K": 0.875, "400 K": 0.986, "500 K": 1.05, "600 K": 1.09}}, "dielectric_response": {"method": "Perturbation theory in r²SCAN+rVV10 by our DFT code, on a shifted 2×2×2 mesh, with the ions' part from the harmonic modes at Γ. One soft mode can dominate that part in a cell.", "known_error": "These weren't themselves checked against measurements. In 356 oxide cells both constants were a median 2% above those of a method in VASP, whose static constant erred by about 25% against measured oxides. That one was 1.6 to 1.8 times too high for five of nine films with much La or Zr, and only 0.4 to 0.6 of the four highest measured constants, those of Nb₂O₅, SrTa₂O₆, LaLuO₃ and a bismuth borate.", "electronic_dielectric_constant": 4.84, "static_dielectric_constant": 17.1, "mean_born_charges_e": {"Al": 2.93, "Hf": 4.5, "N": -2.86, "O": -2.37}}, "run_times": ["r²SCAN+rVV10 relaxation, perturbation theory with a field and Allen–Feldman sums in our DFT code (101 atoms): 569 s on 16 vCPUs (AMD EPYC)."]}